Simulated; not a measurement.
{"property": "XPS core-level shifts at a defect", "host": "4H-SiC", "formula": "SiC", "space_group": "P6_3mc", "defect": "Be on a site of Si next to N on a site of C", "symbol": "Be_Si–N_C(-1)", "charge": -1, "series": ["Core-level shifts of Be in 4H-SiC", "Core-level shifts of N in 4H-SiC", "Core-level shifts of the host's atoms around a guest on a site of Si next to N on a site of C in 4H-SiC"], "method": "Every value is calculated by DFT, and not measured, in the plane-wave PAW program VASP 6.6.1. The cell has 160 sites, on a lattice from r²SCAN in our DFT code, with one mean-value k-point, a cutoff of 410 eV and the PAW files Be_GW, C, N and Si_GW. The start is the lowest state of this charge in an earlier search of many sites, shapes and spins, in r²SCAN and HSE06. Its relaxation is in the meta-GGA r²SCAN, as a closed shell. That state's bonds, charges and core levels are used to choose at most three atoms, within 5.5 Å of the defect. On that structure, r²SCAN, the screened hybrid HSE06 and the GGA PBEsol give each one's binding energy as the difference of two total energies (ΔSCF), without and with a whole core hole. Its electron leaves the cell, the valence electrons relax, and the atoms and the other core electrons are held. The hole has no spin, and there is no spin–orbit coupling. Such an energy holds a constant of the PAW file, so only its shift is given, from a reference in the same supercell. Our own code aligns each cell with the perfect one by its far atoms' core levels, and takes out the potential of a charged defect's images, as Kumagai and Oba's point charges (Phys. Rev. B 89, 195205) in the crystal's calculated static permittivity. Bader charges are from critic2, with the smooth valence density summed in the whole density's basins, so they can differ from all-electron ones. The warm-ups start from neutral atoms' density, which in a charged cell draws a harmless warning from VASP's mixer (BRMIX).", "definitions": "A positive shift is to a higher binding energy. It's that between two peaks of one sample, with one Fermi level, in the limit of few defects. A defect that moves the Fermi level also moves all the peaks together, which isn't counted. A charged defect's own potential is counted, with no screening by free carriers or by a nearby defect of the other sign. The initial-state part is from the Kohn–Sham core level in the ground state, and the screening part is the rest, which is negative where the electrons screen the hole better than at the reference. The final state is the one that an SCF with a closed shell reached, and there are no satellites, widths or intensities. Few atoms lie beside a dilute defect, so a shift doesn't show that its peak could be seen. A small v is a vacancy.", "lab_check": "This method missed its lab check, whose mark was a mean miss of 25%. On 36 shifts of a host's atom with one or two known bonds changed, r²SCAN's mean miss was 0.63 eV, or 56% of the measured shifts' mean size (59% in HSE06 and 52% in PBEsol). Of the 34 that were measured at 0.3 eV or more, it gave 33 the right sign and 1 almost no shift, but it gave the smaller shift of Si–H in silicon the wrong sign. All are lines of O, C, Si, Ge or As, so no metal's line was checked, and none was measured at a lone defect in a bulk crystal. They are of the same bond at a surface, at an interface or in a film, where its strain, screening and charge differ. Our shift was too large in 13 of the 14 where our defect was charged (mostly O–H), and too small in 15 of the 22 where it was neutral. On 6 shifts between two forms of a guest, mostly in heavily doped or implanted samples, r²SCAN's mean miss was 2.55 eV (89%), with every sign right. Most of that miss is from two shifts in SiO₂ between forms of opposite charge, which it made about 2.5 times too large.", "known_error": "In our tests in r²SCAN, a cell about twice as large moved 35 shifts at 16 charged defects by a mean 0.02 eV (1.5% of their mean size) and at most 0.08, and 12 shifts at 6 neutral ones by a mean 0.04 eV (6%) and at most 0.15, at a deep defect in silicon. A cutoff of 600 eV with harder PAW files for the light elements moved 20 shifts by a mean 0.01 eV (0.7%). Like atoms' core levels in the perfect cells differ by up to 0.04 eV, and mostly by under 0.01, so a shift of under 0.1 eV means little. Searching 61 defects again, with three times the random moves, found a lower state at 7 of their 183 stable charges (4%).", "notes": ["For Be 1s, r²SCAN's initial-state shifts are rough, and so are its screening parts. The whole shifts aren't affected.", "In our tests on a few gas molecules, the frozen core of this PAW file for Si made Si 2p shifts about 10% larger than all-electron ΔSCF's in PySCF with bonds to F or Cl, and about 20% with bonds to O."], "lines": [{"line": "Be 1s", "atom": "Be1", "which": "the defect's own Be", "neighbours_in_r²SCAN": "3 C at 1.85 to 1.86 Å and 1 N at 2.09 Å", "Bader_charge_in_r²SCAN_e": 1.64, "against": "the line of Be_Si(-2) in the same crystal", "shift_eV": {"r²SCAN": 1.09, "HSE06": 1.1, "PBEsol": 1.04}, "agreement_between_methods": "The three methods agree on the sign. They span 0.06 eV, or 6% of their mean size.", "alignment_and_images_included_in_r²SCAN_eV": 0.34, "reference_sites_in_r²SCAN": [{"neighbours": "4 C at 1.90 to 1.91 Å", "Bader_charge_e": 1.64}]}, {"line": "N 1s", "atom": "N2", "which": "the defect's own N", "neighbours_in_r²SCAN": "3 Si at 1.82 Å and 1 Be at 2.09 Å", "Bader_charge_in_r²SCAN_e": -2.31, "against": "the line of N_C(+1) in the same crystal", "shift_eV": {"r²SCAN": -1.69, "HSE06": -1.71, "PBEsol": -1.61}, "agreement_between_methods": "The three methods agree on the sign. They span 0.10 eV, or 6% of their mean size.", "parts_in_r²SCAN_eV": {"initial_state": -1.82, "screening": 0.13}, "alignment_and_images_included_in_r²SCAN_eV": -0.74, "reference_sites_in_r²SCAN": [{"neighbours": "4 Si at 1.91 to 1.92 Å", "Bader_charge_e": -2.29}]}, {"line": "Si 2p", "atom": "Si3", "which": "the Si whose bonds the defect changes most, or one of several such, which is on or near a site of its own, 1.8 Å from the nearest part of the defect", "neighbours_in_r²SCAN": "1 N at 1.82 Å and 3 C at 1.88 to 1.89 Å", "Bader_charge_in_r²SCAN_e": 2.79, "against": "the line of Si on the same kind of site in the perfect crystal", "shift_eV": {"r²SCAN": 0.21, "HSE06": 0.21, "PBEsol": 0.17}, "shift_from_the_mean_line_of_all_its_sites_eV": {"r²SCAN": 0.19, "HSE06": 0.19, "PBEsol": 0.15}, "agreement_between_methods": "The three methods agree on the sign. They span 0.04 eV, or 20% of their mean size.", "parts_in_r²SCAN_eV": {"initial_state": 0.14, "screening": 0.07}, "alignment_and_images_included_in_r²SCAN_eV": -0.4, "reference_sites_in_r²SCAN": [{"is_this_atom's": true, "share": 0.5, "neighbours": "4 C at 1.88 to 1.89 Å", "Bader_charge_e": 2.74, "shift_from_the_mean_eV": -0.02}, {"share": 0.5, "neighbours": "4 C at 1.89 to 1.90 Å", "Bader_charge_e": 2.73, "shift_from_the_mean_eV": 0.02}]}], "structure_in_r²SCAN": {"shape": "One Be lies on a 4-fold site of Si, with 3 C at 1.85 to 1.86 Å and 1 N at 2.09 Å. One N lies on a 4-fold site of C, with 3 Si at 1.82 Å and 1 Be at 2.09 Å. Those two atoms are 2.09 Å apart. The site of Si that holds Be is of kind 2 of 2, which has 4 C at 1.89 to 1.90 Å in the perfect crystal. The site of C that holds N is of kind 1 of 2, which has 4 Si at 1.88 to 1.90 Å in the perfect crystal.", "largest_force_eV_per_Å": 0.03, "triplet_above_the_closed_shell_at_this_structure_and_k_point_eV": 2.93, "nearest_and_most_shifted_atoms": {"columns": "atom, x, y and z (Å from the defect's middle), Bader charge (e), and initial-state shift (eV; Be 1s, C 1s, N 1s and Si 2p) from its own site in the perfect crystal, or for one of the defect's own atoms from its reference", "rows": ["Be1 0.000 0.000 -1.045 +1.64 +0.82", "N2 0.000 0.000 1.045 -2.31 -1.82", "Si3 1.515 -0.876 1.557 +2.79 +0.14", "Si4 -1.516 -0.875 1.558 +2.79 +0.12", "Si5 -0.001 1.750 1.557 +2.79 +0.13", "C6 1.537 -0.889 -1.572 -2.76 -1.27", "C7 -0.002 1.777 -1.573 -2.76 -1.27", "C8 -1.540 -0.889 -1.574 -2.76 -1.27", "Si9 1.530 -0.883 -3.425 +2.73 -0.58", "Si10 -0.002 1.769 -3.426 +2.73 -0.58", "Si11 -1.533 -0.883 -3.427 +2.73 -0.58", "C12 1.532 -0.885 3.447 -2.74 -0.22", "C13 -0.001 1.772 3.447 -2.74 -0.22", "C14 -1.534 -0.885 3.448 -2.74 -0.23", "Si15 1.508 2.637 -0.969 +2.73 -0.59", "Si16 3.038 -0.012 -0.969 +2.73 -0.59", "Si17 -1.529 -2.625 -0.970 +2.73 -0.59", "Si18 -3.038 -0.012 -0.970 +2.73 -0.59", "Si19 -1.510 2.637 -0.970 +2.73 -0.60", "Si20 1.529 -2.626 -0.970 +2.73 -0.60"]}, "references": {"Be_Si(-2)": "One Be lies on a 4-fold site of Si, with 4 C at 1.90 to 1.91 Å. The site of Si that holds Be is of kind 2 of 2, which has 4 C at 1.89 to 1.90 Å in the perfect crystal.", "N_C(+1)": "One N lies on a 4-fold site of C, with 4 Si at 1.91 to 1.92 Å. The site of C that holds N is of kind 1 of 2, which has 4 Si at 1.88 to 1.90 Å in the perfect crystal."}, "primitive_cell_Å": ["3.0779 0.0000 0.0000", "-1.5390 2.6655 0.0000", "0.0000 0.0000 10.0772"], "supercell_matrix": [[0, 4, 0], [2, -1, -1], [-5, -2, 0]], "nearest_image_Å": 12.3}, "run_times": ["r²SCAN relaxation in VASP, with core levels and a triplet's single point, 3 runs (160 atoms): 338 to 433 s each on 16 vCPUs (AMD EPYC).", "r²SCAN relaxation of the perfect cell in VASP, with core levels and Bader charges (160 atoms): 369 s on 16 vCPUs (AMD EPYC).", "r²SCAN single point in VASP, and its Bader charges in critic2, 4 runs (160 atoms): 209 to 254 s each on 16 vCPUs (AMD EPYC, Intel Xeon).", "r²SCAN single points without a core hole and with each, in VASP, from a semilocal warm-up, 5 runs (160 atoms): 234 to 752 s each on 16 vCPUs (AMD EPYC, Intel Xeon).", "HSE06 single point without a core hole, in VASP, from a semilocal warm-up, 4 runs (160 atoms): 393 to 729 s each on 16 vCPUs (AMD EPYC).", "HSE06 single point with a core hole, in VASP, from a semilocal warm-up, 9 runs (160 atoms): 361 to 755 s each on 16 vCPUs (AMD EPYC).", "PBEsol single points without a core hole and with each, in VASP, from a semilocal warm-up, 5 runs (160 atoms): 180 to 345 s each on 16 vCPUs (AMD EPYC, Intel Xeon).", "PBEsol single point without a core hole, in VASP, from a semilocal warm-up (160 atoms): 72 s on 16 vCPUs (AMD EPYC)."]}